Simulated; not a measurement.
{"property": "XPS core-level shifts at a defect", "host": "wurtzite AlN", "formula": "AlN", "space_group": "P6_3mc", "defect": "a vacancy of Al", "symbol": "v_Al(-3)", "charge": -3, "series": ["Core-level shifts of the host's atoms around native defects in wurtzite AlN"], "method": "Every value is calculated by DFT, and not measured, in the plane-wave PAW program VASP 6.6.1. The cell has 160 sites, on a lattice from r²SCAN in our DFT code, with one mean-value k-point, a cutoff of 410 eV and the PAW files Al_GW and N. The start is the lowest state of this charge in an earlier search of many sites, shapes and spins, in r²SCAN and HSE06. Its relaxation is in the meta-GGA r²SCAN, as a closed shell. That state's bonds, charges and core levels are used to choose at most three atoms, within 5.5 Å of the defect. On that structure, r²SCAN, the screened hybrid HSE06 and the GGA PBEsol give each one's binding energy as the difference of two total energies (ΔSCF), without and with a whole core hole. Its electron leaves the cell, the valence electrons relax, and the atoms and the other core electrons are held. The hole has no spin, and there is no spin–orbit coupling. Such an energy holds a constant of the PAW file, so only its shift is given, from a reference in the same supercell. Our own code aligns each cell with the perfect one by its far atoms' core levels, and takes out the potential of a charged defect's images, as Kumagai and Oba's point charges (Phys. Rev. B 89, 195205) in the crystal's calculated static permittivity. Bader charges are from critic2, with the smooth valence density summed in the whole density's basins, so they can differ from all-electron ones. The warm-ups start from neutral atoms' density, which in a charged cell draws a harmless warning from VASP's mixer (BRMIX).", "definitions": "A positive shift is to a higher binding energy. It's that between two peaks of one sample, with one Fermi level, in the limit of few defects. A defect that moves the Fermi level also moves all the peaks together, which isn't counted. A charged defect's own potential is counted, with no screening by free carriers or by a nearby defect of the other sign. The initial-state part is from the Kohn–Sham core level in the ground state, and the screening part is the rest, which is negative where the electrons screen the hole better than at the reference. The final state is the one that an SCF with a closed shell reached, and there are no satellites, widths or intensities. Few atoms lie beside a dilute defect, so a shift doesn't show that its peak could be seen. A small v is a vacancy.", "lab_check": "This method missed its lab check, whose mark was a mean miss of 25%. On 36 shifts of a host's atom with one or two known bonds changed, r²SCAN's mean miss was 0.63 eV, or 56% of the measured shifts' mean size (59% in HSE06 and 52% in PBEsol). Of the 34 that were measured at 0.3 eV or more, it gave 33 the right sign and 1 almost no shift, but it gave the smaller shift of Si–H in silicon the wrong sign. All are lines of O, C, Si, Ge or As, so no metal's line was checked, and none was measured at a lone defect in a bulk crystal. They are of the same bond at a surface, at an interface or in a film, where its strain, screening and charge differ. Our shift was too large in 13 of the 14 where our defect was charged (mostly O–H), and too small in 15 of the 22 where it was neutral. On 6 shifts between two forms of a guest, mostly in heavily doped or implanted samples, r²SCAN's mean miss was 2.55 eV (89%), with every sign right. Most of that miss is from two shifts in SiO₂ between forms of opposite charge, which it made about 2.5 times too large.", "known_error": "In our tests in r²SCAN, a cell about twice as large moved 35 shifts at 16 charged defects by a mean 0.02 eV (1.5% of their mean size) and at most 0.08, and 12 shifts at 6 neutral ones by a mean 0.04 eV (6%) and at most 0.15, at a deep defect in silicon. A cutoff of 600 eV with harder PAW files for the light elements moved 20 shifts by a mean 0.01 eV (0.7%). Like atoms' core levels in the perfect cells differ by up to 0.04 eV, and mostly by under 0.01, so a shift of under 0.1 eV means little. Searching 61 defects again, with three times the random moves, found a lower state at 7 of their 183 stable charges (4%).", "notes": ["In our tests on a few gas molecules, the frozen core of this PAW file for Al put two Al 2p shifts a mean 0.15 eV (12%) off all-electron ΔSCF's in PySCF."], "lines": [{"line": "N 1s", "atom": "N1", "which": "the N whose bonds the defect changes most, or one of several such, which is on or near a site of its own, 2.1 Å from the nearest part of the defect", "neighbours_in_r²SCAN": "3 Al at 1.78 to 1.80 Å", "Bader_charge_in_r²SCAN_e": -2.32, "against": "the line of N in the perfect crystal", "shift_eV": {"r²SCAN": -3.06, "HSE06": -3.09, "PBEsol": -2.95}, "agreement_between_methods": "The three methods agree on the sign. They span 0.14 eV, or 5% of their mean size.", "parts_in_r²SCAN_eV": {"initial_state": -2.98, "screening": -0.08}, "alignment_and_images_included_in_r²SCAN_eV": -1.28, "reference_sites_in_r²SCAN": [{"neighbours": "4 Al at 1.89 to 1.90 Å", "Bader_charge_e": -2.4}]}, {"line": "Al 2p", "atom": "Al11", "which": "of the Al at and around the defect, the one with the largest initial-state shift, which is on or near a site of its own, 3.1 Å from the nearest part of the defect", "neighbours_in_r²SCAN": "4 N at 1.78 to 1.92 Å", "Bader_charge_in_r²SCAN_e": 2.4, "against": "the line of Al in the perfect crystal", "shift_eV": {"r²SCAN": -1.76, "HSE06": -1.76, "PBEsol": -1.71}, "agreement_between_methods": "The three methods agree on the sign. They span 0.05 eV, or 3% of their mean size.", "parts_in_r²SCAN_eV": {"initial_state": -1.76, "screening": 0.0}, "alignment_and_images_included_in_r²SCAN_eV": -1.24, "reference_sites_in_r²SCAN": [{"neighbours": "4 N at 1.89 to 1.90 Å", "Bader_charge_e": 2.4}]}], "structure_in_r²SCAN": {"shape": "A 4-fold site of Al is empty.", "largest_force_eV_per_Å": 0.03, "nearest_and_most_shifted_atoms": {"columns": "atom, x, y and z (Å from the defect's middle), Bader charge (e), and initial-state shift (eV; Al 2p and N 1s) from its own site in the perfect crystal, or for one of the defect's own atoms from its reference", "rows": ["N1 -1.728 -1.002 -0.633 -2.32 -2.98", "N2 1.730 -1.006 -0.634 -2.32 -2.98", "N3 0.000 2.006 -0.635 -2.32 -2.97", "N4 0.000 0.000 2.365 -2.35 -2.55", "Al5 -1.538 -0.890 -2.416 +2.39 -1.71", "Al6 1.540 -0.891 -2.416 +2.39 -1.70", "Al7 0.001 1.781 -2.419 +2.39 -1.69", "Al8 -1.553 -0.899 2.477 +2.40 -1.54", "Al9 1.553 -0.900 2.477 +2.40 -1.54", "Al10 0.001 1.795 2.478 +2.40 -1.54", "Al11 -3.073 -0.013 -0.005 +2.40 -1.76", "Al12 3.074 -0.015 -0.005 +2.40 -1.75", "Al13 1.528 2.674 -0.006 +2.39 -1.75", "Al14 -1.528 2.674 -0.004 +2.40 -1.75", "Al15 -1.551 -2.662 -0.006 +2.39 -1.74", "Al16 1.552 -2.665 -0.006 +2.39 -1.74"]}, "primitive_cell_Å": ["3.1071 0.0000 0.0000", "-1.5536 2.6908 0.0000", "0.0000 0.0000 4.9789"], "supercell_matrix": [[-4, 0, 0], [1, -2, 2], [2, 5, 0]], "nearest_image_Å": 12.4}, "run_times": ["r²SCAN relaxation in VASP, with core levels and a triplet's single point (159 atoms): 1,060 s on 16 vCPUs (AMD EPYC).", "r²SCAN relaxation of the perfect cell in VASP, with core levels (160 atoms): 205 s on 16 vCPUs (AMD EPYC).", "r²SCAN single point in VASP, and its Bader charges in critic2, 2 runs (159 to 160 atoms): 245 to 505 s each on 16 vCPUs (AMD EPYC).", "r²SCAN single points without a core hole and with each, in VASP, from a semilocal warm-up, 3 runs (159 to 160 atoms): 252 to 764 s each on 16 vCPUs (AMD EPYC).", "HSE06 single point without a core hole, in VASP, from a semilocal warm-up, 2 runs (159 to 160 atoms): 627 to 761 s each on 16 vCPUs (AMD EPYC, Intel Xeon).", "HSE06 single point with a core hole, in VASP, from a semilocal warm-up, 4 runs (159 to 160 atoms): 383 to 747 s each on 16 vCPUs (AMD EPYC).", "PBEsol single points without a core hole and with each, in VASP, from a semilocal warm-up, 3 runs (159 to 160 atoms): 89 to 249 s each on 16 vCPUs (Intel Xeon).", "PBEsol single point without a core hole, in VASP, from a semilocal warm-up (160 atoms): 59 s on 16 vCPUs (Intel Xeon)."]}